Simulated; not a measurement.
{"formula": "Ba2CeFeO6", "space_group": "Fm-3m", "property": "magnetic ground state among collinear orders", "method": {"name": "r²SCAN+U (U = 1 eV on Ce and 2.5 eV on Fe)", "program": "dft", "known_error": "On oxides and halides with a U in our tests, it told rightly whether a magnet has a net moment or is an antiferromagnet in 158 of 184, missed measured ordered moments by 0.3 μB on average, and gave an order to 10 of 11 that really have none."}, "notes": ["The moments are spins alone, and a site's is that within a sphere whose radius is about 0.4 of its atom's shortest bond.", "The polarisation is averaged over about 0.1 eV."], "caution": "Some of these results are doubtful; see the notes after them.", "values": {"magnetic_order": "ferromagnetic", "kind_of_order_is_decided_in_this_method": false, "net_moment_μB_per_formula_unit": 4.0, "magnetisation_T": 0.32, "site_moments_μB": {"Ce": 0.04, "Fe": 3.63}, "spin_polarisation_at_fermi_level_percent": 100, "whole_band_gap_of_the_insulating_spin_eV": 2.59, "list_of_orders": [{"order": "spins opposed in 2/3 of the Fe–Fe pairs at 5.91 Å", "energy_meV_per_magnetic_atom": -1.5}, {"order": "parallel spins", "energy_meV_per_magnetic_atom": 0}, {"order": "spins opposed in 1/4 of the Fe–Fe pairs at 5.91 Å", "energy_meV_per_magnetic_atom": 61}, {"order": "spins opposed in half of the Fe–Fe pairs at 5.91 Å", "energy_meV_per_magnetic_atom": 153}]}, "structure": {"cell": {"a": 8.362}, "sites": [["Ba", "8c", 0.25, 0.25, 0.25], ["Ce", "4a", 0, 0, 0], ["Fe", "4b", 0.5, 0.5, 0.5], ["O", "24e", 0.2641, 0, 0]], "relaxed_in": "r²SCAN+U (U = 1 eV on Ce and 2.5 eV on Fe)", "starting_structure": "a calculated one from the Alexandria database"}, "ground_state": {"method": "r²SCAN+U", "program": "dft", "energy_above_hull_meV_per_atom": 33}, "notes_on_the_results": {"notes": ["By their coarse meshes of k-points, the list's energies can be several meV off.", "The magnetic order is undecided, since the lowest states are too close to rank with confidence. One of them has opposed spins and no net moment, and the values are for another.", "This is the lowest state found from nine collinear starts. The list's distances and energies, per Fe, are from rougher runs with fewer k-points, on the structure relaxed from parallel spins. With the full k-points, and relaxed only where that promised a gain, the best other state lies 0.9 meV per Fe higher. The list leaves out the state without moments, which lies at +2680.", "The Fe ions lie on a symmetry axis and, by a rough count from the net moment, may have their d level partly filled. Uniform strains that split it led to no clearly lower state, but no run started from a Jahn–Teller distortion that alternates from ion to ion. So r²SCAN+U could have missed a gap that needs such a distortion, or an order of the orbitals or charges.", "The electrons with a U may settle in several states, and this is the lowest that a search found in this cell.", "It is a half-metal, with its gap in the minority spin.", "The crystal comes out as a metal with its U, which suits insulators: a U favours moments, and an order of charges or orbitals that would open a gap can be missed."]}}